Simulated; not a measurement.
{"formula": "TiGe2O6", "space_group": "C2/c", "property": "refractive index and optical absorption", "method": {"name": "r²SCAN by independent particles, moved to HSE06's gap, without excitons, local fields, phonons or spin–orbit coupling", "program": "dft", "known_error": "In our tests on 54 crystals with direct gaps over 1.2 eV, it missed the refractive index measured below the gap by 3% on average, while Abbe numbers were about a quarter too high, and absorption near the edge was often only half the measured."}, "notes": ["The onsets share the error of HSE06's gap. In our tests on 35 oxides of early transition metals to which it gave over 4 eV, HSE06's gap was always wider than the measured one, mostly an edge of absorption, by 1.0 eV on average.", "Coordinates of k are in the reciprocal axes of the conventional cell.", "The remaining notes are on the crystal's structure and ground state.", "In a wide-gap oxide of Ti, V, Nb, Ta, Mo or W, the gap in r²SCAN is typically 0 to 15% below the measured edge of absorption, by our tests."], "structure": {"cell": {"a": 9.968, "b": 8.891, "c": 5.554, "beta": 109.84}, "sites": [["Ti", "4e", 0, 0.102, 0.25], ["Ge", "8f", 0.2049, 0.4139, 0.2571], ["O", "8f", 0.1075, 0.0681, 0.6252], ["O", "8f", 0.1346, 0.4769, 0.9444], ["O", "8f", 0.1418, 0.23, 0.2447]], "relaxed_in": "r²SCAN", "starting_structure": "a calculated one from the Alexandria database"}, "values": {"refractive_index_at_long_wavelengths": 1.86, "electronic_permittivity": 3.47, "refractive_index_at_589_nm": 1.9, "refractive_index_at_589_nm_by_polarisation": {"along c": 1.85, "along b": 1.89, "perpendicular to the bc plane": 1.96}, "birefringence_at_long_wavelengths": 0.107, "birefringence_at_589_nm": 0.119, "abbe_number": 32, "onset_of_direct_absorption_at_1_per_μm_eV": 5.33, "onset_above_band_gap_eV": 0.2, "onset_of_direct_absorption_at_10_per_μm_eV": 5.43, "direct_absorption_at_589_nm_per_μm": 0, "efficiency_of_an_ideal_solar_cell_0.5_μm_thick_by_direct_absorption_percent": 0.0}, "ground_state": {"method": "r²SCAN", "program": "dft", "energy_above_hull_meV_per_atom": 51, "magnetic_order": "none"}, "notes_on_the_results": {"notes": ["Every transition is moved up by 1.33 eV, which makes the least direct gap 5.19 eV, as in HSE06. The band gap in HSE06 is 5.13 eV, and without phonons nothing is absorbed between the two.", "The transition across r²SCAN's least direct gap, at the zone-boundary point k = (1, 0, 0), is weak: its Kane energy 2|p|²/m is 0.04 eV, as a mean over polarisations. The first transition at that point whose mean Kane energy is 1 eV or more lies 0.33 eV higher.", "The polarisations' onsets lie close together: their spread, from where one reaches 1 per μm to where all do, is 0.05 eV.", "Up to 12 eV, the mean ε₂, smoothed, has peaks of 4.1 at 6.1 eV and 3.7 at 8.2 eV."]}, "run_times": {"this_property": ["HSE06 single point with band energies (18 atoms, 30 k-points, bands at 3 k-points): 63 s on 16 vCPUs (AMD EPYC).", "r²SCAN single point with independent-particle optics, 2 runs (18 atoms, 75 k-points): 12 s (1 k-point for the optics, 41 empty bands) and 3.1 min (62 empty bands) on 4 vCPUs (AMD EPYC).", "Together these used 30 vCPU-minutes."]}}